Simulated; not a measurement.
{"formula": "Sm4GaSbS9", "space_group": "Aea2", "property": "the gap and the moments in a hybrid functional", "method": {"name": "a hybrid functional, starting from the crystal as relaxed in r²SCAN", "program": "dft", "settings": {"hybrid": "B3LYP"}, "run_in": "B3LYP", "as_run": ["The DFT code calculated the crystal as relaxed in r²SCAN, with no atom moved, in B3LYP, which has 20% exact exchange at every range, with parameters fitted to molecules."], "in_general": "Bands and any moments are made self-consistent in the hybrid from the ground state's magnetic order, with atoms held and without spin–orbit coupling. The less a crystal screens, the more exact exchange it needs. In our tests against 125 nonmagnetic solids' measured gaps, HSE06 was mostly nearer where PBE0 gave under 5 eV, which averaged 0.5 too wide. PBE0 was nearer above. Beyond 6.5 eV both fell short. The DFT code gives the levels and the moments, and our own scripts find the band edges among them.", "caveats": ["The 4f electrons of Sm are held in the core, so these bands lack their levels, some of which may really lie inside a gap.", "Our PAW files hold the 4f electrons of Sm in the core, as those of a trivalent ion, so its 4f moments and levels are left out unless a method treats that shell by name."]}, "notes": ["The DFT code calculated the crystal as relaxed in r²SCAN, with no atom moved, in B3LYP, which has 20% exact exchange at every range, with parameters fitted to molecules.", "The 4f electrons of Sm are held in the core, so these bands lack their levels, some of which may really lie inside a gap."], "structure": {"cell": {"a": 13.695, "b": 14.084, "c": 14.335}, "sites": [["Sm", "8b", 0.1, 0.1726, 0], ["Sm", "8b", 0.1042, 0.1105, 0.45], ["Sm", "8b", 0.1836, 0.1663, 0.7178], ["Sm", "8b", 0.1864, 0.391, 0.4904], ["Ga", "8b", 0.0917, 0.3956, 0.2271], ["Sb", "8b", 0.1137, 0.4218, 0.7636], ["S", "4a", 0, 0, 0.0067], ["S", "4a", 0, 0, 0.6375], ["S", "8b", 0.0081, 0.1922, 0.8203], ["S", "8b", 0.0692, 0.2533, 0.5752], ["S", "8b", 0.0806, 0.0927, 0.2533], ["S", "8b", 0.1001, 0.4094, 0.9342], ["S", "8b", 0.1883, 0.303, 0.1328], ["S", "8b", 0.1986, 0.4863, 0.3133], ["S", "8b", 0.2454, 0.2332, 0.3853], ["S", "8b", 0.2473, 0.0581, 0.0702]], "relaxed_in": "r²SCAN", "starting_structure": "a measured one from the Crystallography Open Database"}, "values": {"band_gap_by_B3LYP_in_eV": 3.51}, "notes_on_the_results": {"notes": ["Band gap (B3LYP): 3.51 eV, indirect, from a point near k = (0.33, 0, 0) to the zone-boundary point k = (0, 0, 1). The least direct gap is 3.55 eV, at a point near k = (0.33, 0, 0). r²SCAN's own gap is 2.57 eV, and its least direct gap is 2.61 eV. Here k is in the reciprocal axes of the conventional cell."]}, "run_times": {"this_calculation": ["B3LYP single point with band energies (60 atoms, 4 k-points, bands at 4 k-points): 19 min on 32 vCPUs (AMD EPYC)."]}}